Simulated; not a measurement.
{"formula": "CsPa(PO4)2", "space_group": "P-3", "property": "effective masses", "method": {"name": "r²SCAN without spin–orbit coupling or phonons, as the bare bands' conductivity masses, averaged over each edge's carriers at 300 K", "program": "The DFT code and BoltzTraP2 26.3.1"}, "notes": ["A carrier's mass is the harmonic mean over directions.", "The distance to the next band is the least at one k-point, among the states within 0.1 eV of the edge.", "A density-of-states mass gives the effective density of states at 300 K, and can lie under the conductivity mass where a band isn't parabolic.", "Values are capped at 50 mₑ. A heavier mass is only rough, and the interpolation's noise can make it far too light.", "In reality an actinide's 5f bands are much changed by spin–orbit coupling and by correlation, which are left out, so the figures for any edge that is made of them are only a rough guide.", "The remaining notes are on the crystal's structure and ground state.", "Few compounds of Pa have been made, so a missing competing phase is likelier than usual.", "Where empty 5f levels set the gap, that in r²SCAN can be far narrower than a hybrid functional's, and we haven't tested it against measurement.", "With spin–orbit coupling a gap in r²SCAN is usually too narrow, so it needn't be nearer the real one than the gap without."], "caution": "Some of these results are doubtful; see the notes after them.", "values": {"electron_mass_mₑ": "over 50", "electron_masses_by_direction_mₑ": {"in the ab plane": "over 50", "along c": "over 50"}, "electron_density_of_states_mass_mₑ": 34, "effective_density_of_conduction_states_at_300_K_per_cm3": 5e+21, "conduction_bottom_at": "A", "distance_to_the_next_conduction_band_eV": 0.36, "hole_mass_mₑ": 4.7, "hole_masses_by_direction_mₑ": {"in the ab plane": 4.2, "along c": 5.8}, "hole_density_of_states_mass_mₑ": 8.3, "effective_density_of_valence_states_at_300_K_per_cm3": 5.9e+20, "valence_top_at": "Γ", "distance_to_the_next_valence_band_eV": 0.0}, "structure": {"cell": {"a": 5.348, "c": 9.012}, "sites": [["Cs", "1a", 0, 0, 0], ["Pa", "1b", 0, 0, 0.5], ["P", "2d", "1/3", "2/3", 0.2893], ["O", "2d", "1/3", "2/3", 0.1253], ["O", "6g", 0.1115, 0.3677, 0.3579]], "relaxed_in": "r²SCAN", "starting_structure": "a calculated one from the Alexandria database"}, "ground_state": {"method": "r²SCAN", "program": "dft", "energy_above_hull_meV_per_atom": 0, "magnetic_order": "none"}, "notes_on_the_results": {"notes": ["The conduction band comes within 0.02 eV of its bottom at Γ too.", "Electrons, whose edge lies at A: 440 mₑ in the ab plane and 1000 along c, with a harmonic mean of 540. Their band comes within 0.02 eV of that edge at Γ, where the gap counts as direct. Their density-of-states mass, with all bands and valleys, is 34.2 mₑ. At the edge's own wavevector, the next band lies 0.49 eV higher. Among the states within 0.1 eV of the edge, that vertical distance falls to about 0.36 eV.", "Two bands meet at the valence top, to within 5 meV."], "on_the_method": {"known_error": "We have no test on bands as narrow as its electrons' and holes', whose masses depend strongly on the functional, and whose real carriers often hop as small polarons."}}, "run_times": {"this_property": ["r²SCAN single point with band energies (12 atoms, 48 k-points, bands at 52 k-points): 15 s on 4 vCPUs (Intel Xeon).", "r²SCAN single point with band energies, 4 runs (12 atoms, 48 k-points): from 11 s (bands at 117 k-points) to 25 s (bands at 320 k-points) on 16 vCPUs (Intel Xeon), summing to 76 s.", "BoltzTraP2, band interpolation and Boltzmann transport (12 atoms, 7 bands, 421 irreducible k-points): 6 s on 4 vCPUs (AMD EPYC).", "Together these used 22 vCPU-minutes."]}}